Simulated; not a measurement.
{"formula": "LaMg3Ge2", "space_group": "C2/m", "property": "orbital make-up of the electronic states", "method": {"name": "r²SCAN, with Löwdin's projections of the states", "program": "our DFT code", "known_error": "In our tests on 61 crystals, our DFT code and VASP agreed within 0.05 eV on a centre and 1 point on a share nine times in ten, but another choice of orbitals often changes a share by 10 to 60% of itself, and typically moves a centre by 0.1 eV, or by 0.3 for an early metal's d and 0.7 for a metal's p."}, "notes": ["Our DFT code projects the states on free atoms' orbitals, made orthogonal by Löwdin's method, and our own script averages over energy, so counts and shares are approximate.", "A shell's centre is the mean energy of the middle 80% of its filled states, over all its element's atoms, and its marks are the means around their 10% and 90% points. Its count includes its share of the bonds, so a formally empty shell has one too.", "Energies are from the Fermi level, and states are counted down to −12 eV, or −17 for La 5d, Ge 4s and Ge 4p. A shell may have gaps between its marks, so its centre is a mean and needn't be a level. Weight in a distant band can pull a mark far out, and the centre too.", "Densities of states are of both spins, and are converged to about 5%, except beside narrow peaks and in dips. Those at the Fermi level are averaged over about 0.1 eV, so beside a steep edge they take in its tail.", "The rest of the states lies in shells that aren't named, such as most elements' outer s, or in no orbital, as between the atoms. Most metals' empty p shells aren't projected on, so their neighbours' counts and shares take in part of that weight.", "The d shell of La is wide enough to take in part of the neighbours' states, so its weight in the filled states and at the Fermi level can be too high.", "The f shell of La is empty in the free atom, so its count is mixed in from other states, and its weight in the filled states and at the Fermi level depends much on the projection."], "structure": {"cell": {"a": 16.605, "b": 4.393, "c": 8.331, "beta": 117.43}, "sites": [["La", "4i", 0.1457, 0, 0.0623], ["Mg", "4i", 0.0492, 0, 0.3776], ["Mg", "4i", 0.3133, 0, 0.5511], ["Mg", "4i", 0.4015, 0, 0.3095], ["Ge", "4i", 0.204, 0, 0.7182], ["Ge", "4i", 0.4845, 0, 0.8362]], "relaxed_in": "r²SCAN", "starting_structure": "a calculated one from the Alexandria database"}, "values": {"filled_shells": {"La 5d": {"electrons_per_atom": 2.4, "centre_eV": -2.22, "lower_mark_eV": -6.9, "upper_mark_eV": -0.3}, "La 4f": {"electrons_per_atom": 0.2, "centre_eV": -1.66, "lower_mark_eV": -4.7, "upper_mark_eV": -0.2}, "Ge 4s": {"electrons_per_atom": 1.6, "centre_eV": -8.86, "lower_mark_eV": -10.3, "upper_mark_eV": -4.7}, "Ge 4p": {"electrons_per_atom": 3.7, "centre_eV": -2.87, "lower_mark_eV": -5.0, "upper_mark_eV": -1.3}}, "states_at_the_fermi_level_per_eV_per_atom": 0.41, "mean_states_per_eV_per_atom_in_ranges_from_the_fermi_level": {"−1.5 to 0 eV": 0.29, "−0.3 to 0 eV": 0.35, "0 to 0.3 eV": 0.48, "0 to 1.5 eV": 0.62}, "shares_at_the_fermi_level_percent": {"La 5d": 40, "Ge 4p": 19, "La 4f": 5, "Ge 4s": 4, "the rest": 33}, "states_at_the_fermi_level_per_eV_per_atom_of_its_element": {"La 5d": 0.96, "La 4f": 0.11, "Ge 4s": 0.047, "Ge 4p": 0.23}}, "ground_state": {"method": "r²SCAN", "program": "our DFT code", "energy_above_hull_meV_per_atom": 86, "magnetic_order": "none"}, "notes_on_the_results": {"notes": ["Within 1.5 eV of the Fermi level the density of states, per eV and atom and averaged over about 0.1 eV, is highest (1.28) at the upper end of that range. Within 1.5 eV of the Fermi level it is lowest (0.23) at −0.80 eV."]}, "run_times": {"this_property": ["Our DFT code, r²SCAN single point with density of states (12 atoms, 405 k-points, 2,304-point k-mesh for the density of states): 83 s on 16 vCPUs (AMD EPYC)."]}}